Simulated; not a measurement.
{"formula": "Hg2Sb2O7", "space_group": "Fd-3m", "property": "Mössbauer parameters", "of": {"nucleus": "121Sb"}, "method": {"name": "r²SCAN", "program": "dft", "known_error": "In our tests its isomer shifts missed 16 measured ones by 0.5 mm/s on average, and its quadrupole couplings missed 83 measured ones of various elements, three of them Sb's, by 10% in the median."}, "notes": ["The parameters are for atoms at rest. Velocities are for the γ ray of 37.13 keV. The coupling is eQVzz, for the ground level's tabulated quadrupole moment Q of −543 mb (Stone, IAEA, INDC(NDS)-0833, 2021).", "The isomer shift is against InSb, from the density at the nucleus by a straight line that is fitted to the measured shifts of 16 sites. In our tests that line put InSb itself at +0.47 mm/s, and not at zero. How well it ranks similar crystals hasn't been tested.", "Spin–orbit coupling is left out, which can move the gradients at and beside Hg and Sb. In our tests it moved some heavy elements' by next to nothing, and Bi's in Bi₂Se₃ by over half.", "The remaining notes are on the crystal's structure and ground state.", "With spin–orbit coupling a gap in r²SCAN is usually too narrow, so it needn't be nearer the real one than the gap without."], "values": {"sites": {"Sb": {"isomer_shift_mm_per_s": 8.81, "quadrupole_coupling_mm_per_s": 1.17, "Vzz_1e21_V_per_m2": -2.66, "asymmetry": 0, "Vzz_axis": "along ⟨111⟩"}}}, "structure": {"origin_choice": 2, "cell": {"a": 10.397}, "sites": [["Hg", "16c", 0, 0, 0], ["Sb", "16d", 0.5, 0.5, 0.5], ["O", "8a", 0.125, 0.125, 0.125], ["O", "48f", 0.4301, 0.125, 0.125]], "relaxed_in": "r²SCAN", "starting_structure": "a calculated one from the Materials Project"}, "ground_state": {"method": "r²SCAN", "program": "dft", "energy_above_hull_meV_per_atom": 0, "magnetic_order": "none"}, "notes_on_the_results": {"notes": ["By Löwdin's projections, Sb's valence shell holds 0.96 s and 1.78 p electrons, of which the p orbital along the axis of Vzz holds 0.60 electrons, and the two across it 0.59 each on average. These counts move charge from anions to cations, so they compare only between sites with like neighbours, and to about 0.03 electron. In our tests an imbalance of under 0.2 electron followed the gradient poorly. In a few test crystals an s electron was worth about −19 mm/s of shift, and a p electron +1.", "The remaining notes are on the crystal's structure and ground state.", "At its size, the gap in r²SCAN is typically 20 to 40% too narrow, by our tests, and can be under half the real one."]}, "run_times": {"this_property": ["r²SCAN single point with electric field gradients (22 atoms, 5×5×5 k-mesh): 15 s on 4 vCPUs (AMD EPYC).", "r²SCAN single point (22 atoms, 5×5×5 k-mesh): 31 s on 4 vCPUs (AMD EPYC).", "Together these used 3.1 vCPU-minutes."]}}